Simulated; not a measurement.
{"formula": "BaMg2Ag", "space_group": "R3m", "property": "electric field gradients and quadrupole couplings", "method": {"name": "r²SCAN", "program": "dft", "known_error": "In our tests on 74 crystals, none a known magnet or with a U, 83 quadrupole couplings lay typically 10% from the measured ones, but small ones can be far off, and in four salts with nearly degenerate d orbitals Fe's Mössbauer splittings were mostly 1.6 to 3 times too large."}, "notes": ["The gradients are for atoms at rest. Vzz is the tensor's principal value of largest size. A coupling is the size of eQVzz/h, for the isotope's tabulated quadrupole moment Q (Stone, IAEA, INDC(NDS)-0833, 2021). A site's number counts its element's sites in the structure's order.", "The gradients are those of the magnetic state, whose order, uneven filling of the orbitals or slight distortion can give a site a gradient or an asymmetry that the structure's symmetry forbids. Where it makes a site's atoms differ, the largest is given. An NQR line leaves out the hyperfine field of that order, which would split it."], "caution": "Some of these results are doubtful; see the notes after them.", "values": {"sites": {"Ba": {"Vzz_1e21_V_per_m2": -4.47, "asymmetry": 0.0, "isotope": "137Ba", "quadrupole_coupling_size_MHz": 25.5, "highest_NQR_line_MHz": 12.8}, "Mg1": {"Vzz_1e21_V_per_m2": 1.75, "asymmetry": 0.0, "Vzz_axis": "along c", "isotope": "25Mg", "quadrupole_coupling_size_MHz": 8.43, "highest_NQR_line_MHz": 2.53}, "Mg2": {"Vzz_1e21_V_per_m2": 1.97, "asymmetry": 0.0, "Vzz_axis": "along c", "isotope": "25Mg", "quadrupole_coupling_size_MHz": 9.47, "highest_NQR_line_MHz": 2.84}, "Ag": {"Vzz_1e21_V_per_m2": 10.6, "asymmetry": 0.0}}}, "structure": {"cell": {"a": 4.938, "c": 17.931}, "sites": [["Ba", "3a", 0, 0, 0], ["Mg", "3a", 0, 0, 0.1955], ["Mg", "3a", 0, 0, 0.4787], ["Ag", "3a", 0, 0, 0.8113]], "relaxed_in": "r²SCAN", "starting_structure": "a calculated one from the Alexandria database"}, "ground_state": {"method": "r²SCAN", "program": "dft", "energy_above_hull_meV_per_atom": 66, "magnetic_order": "ferromagnetic", "kind_of_order_is_decided_in_this_method": false}, "notes_on_the_results": {"notes": ["At Ba and Ag, a coarser mesh of k-points may change the gradient by up to a quarter, or by 0.04 × 10²¹ V/m² where it is small.", "The remaining notes are on the crystal's structure and ground state.", "The crystal lies 66 meV per atom above another structure of this formula, one from Alexandria in space group Cmcm.", "The magnetic order is undecided, since no order with opposed spins was tried. DFT often gives a metal weak moments that the real one lacks, so this one's may not be real."]}, "run_times": {"this_property": ["r²SCAN single point with electric field gradients, 2 runs (4 atoms, spin-polarised): 74 s (4,000 k-points) and 3.7 min (8,640 k-points) on 16 vCPUs (Intel Xeon)."]}}